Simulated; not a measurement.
{"formula": "RbZnSbBr6", "space_group": "P312", "property": "Bader charges", "method": {"name": "r²SCAN+rVV10, with Bader's analysis of the density", "program": "our DFT code", "known_error": "In our tests on over 100 crystals, our DFT code's and VASP's mean charges of an element differed by 0.01 e in the median, and by about 0.3 e at most, in perchlorates, where our DFT code's match a calculation with all the electrons."}, "notes": ["A Bader charge is not an oxidation state: in a salt it's usually smaller, and in an alloy it also counts how the atoms share the space.", "Our own script averages the atoms' charges, and gives any maximum of the density on a bond between two like atoms of a non-metal or metalloid to those atoms.", "The values leave out spin–orbit coupling.", "The remaining notes are on the crystal's structure and ground state.", "The gap of a halide in r²SCAN+rVV10 is typically 25 to 35% too narrow, by our tests.", "With spin–orbit coupling a gap in r²SCAN+rVV10 is usually too narrow, so it needn't be nearer the real one than the gap without."], "values": {"mean_charges_e": {"Rb": 0.86, "Zn": 1.11, "Sb": 1.44, "Br": -0.57}, "mean_basin_volumes_Å3": {"Rb": 29.5, "Zn": 11.5, "Sb": 20.5, "Br": 39.6}}, "structure": {"cell": {"a": 7.013, "c": 7.409}, "sites": [["Rb", "1a", 0, 0, 0], ["Zn", "1d", "1/3", "2/3", 0.5], ["Sb", "1f", "2/3", "1/3", 0.5], ["Br", "6l", 0.0209, 0.3794, 0.2898]], "relaxed_in": "r²SCAN+rVV10", "starting_structure": "a calculated one from the Alexandria database"}, "ground_state": {"method": "r²SCAN+rVV10", "program": "our DFT code", "energy_above_hull_meV_per_atom": 65, "magnetic_order": "none"}, "notes_on_the_results": {"notes": ["The basins leave out 5% of the cell, where the density is under 0.001 electrons per bohr³."]}, "run_times": {"this_property": ["Our DFT code, r²SCAN+rVV10 single point with Bader charges (9 atoms, 150 k-points): 41 s on 4 vCPUs (Intel Xeon)."]}}